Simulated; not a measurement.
{"formula": "Sr4PdGa", "space_group": "C2/c", "property": "orbital make-up of the electronic states", "method": {"name": "r²SCAN, with Löwdin's projections of the states", "program": "our DFT code", "known_error": "In our tests on 61 crystals, our DFT code and VASP agreed within 0.05 eV on a centre and 1 point on a share nine times in ten, but another choice of orbitals often changes a share by 10 to 60% of itself, and typically moves a centre by 0.1 eV, or by 0.3 for an early metal's d and 0.7 for a metal's p."}, "notes": ["Our DFT code projects the states on free atoms' orbitals, made orthogonal by Löwdin's method, and our own script averages over energy, so counts and shares are approximate.", "A shell's centre is the mean energy of the middle 80% of its filled states, over all its element's atoms, and its marks are the means around their 10% and 90% points. Its count includes its share of the bonds, so a formally empty shell has one too.", "Energies are from the Fermi level, and states are counted down to −12 eV, or −17 for Ga 4s and Ga 4p. A shell may have gaps between its marks, so its centre is a mean and needn't be a level. Weight in a distant band can pull a mark far out, and the centre too.", "Densities of states are of both spins, and are converged to about 5%, except beside narrow peaks and in dips. Those at the Fermi level are averaged over about 0.1 eV, so beside a steep edge they take in its tail.", "The rest of the states lies in shells that aren't named, such as most elements' outer s, or in no orbital, as between the atoms. Most metals' empty p shells aren't projected on, so their neighbours' counts and shares take in part of that weight.", "The empty d shell of Sr is projected on for the shares, and not for the counts.", "The d shell of Sr is wide enough to take in part of the neighbours' states, so its weight at the Fermi level can be too high."], "caution": "The crystal's structure or ground state is in some doubt; see the notes after the results.", "structure": {"cell": {"a": 10.026, "b": 14.69, "c": 7.198, "beta": 123.77}, "sites": [["Sr", "8f", 0.124, 0.1786, 0.0904], ["Sr", "8f", 0.205, 0.4434, 0.2692], ["Pd", "4e", 0, 0.005, 0.25], ["Ga", "4e", 0, 0.6357, 0.25]], "relaxed_in": "r²SCAN", "starting_structure": "a calculated one from the Alexandria database"}, "values": {"filled_shells": {"Pd 4d": {"electrons_per_atom": 9.7, "centre_eV": -2.8, "lower_mark_eV": -3.0, "upper_mark_eV": -2.4}, "Ga 4s": {"electrons_per_atom": 1.7, "centre_eV": -5.67, "lower_mark_eV": -6.0, "upper_mark_eV": -3.6}, "Ga 4p": {"electrons_per_atom": 3.5, "centre_eV": -0.88, "lower_mark_eV": -1.9, "upper_mark_eV": -0.2}}, "states_at_the_fermi_level_per_eV_per_atom": 0.56, "mean_states_per_eV_per_atom_in_ranges_from_the_fermi_level": {"−1.5 to 0 eV": 0.62, "−0.3 to 0 eV": 0.58, "0 to 0.3 eV": 0.63, "0 to 1.5 eV": 0.96}, "shares_at_the_fermi_level_percent": {"Sr 4d": 54, "Ga 4p": 24, "Pd 4d": 1, "Ga 4s": 1, "the rest": 20}, "states_at_the_fermi_level_per_eV_per_atom_of_its_element": {"Sr 4d": 0.46, "Pd 4d": 0.044, "Ga 4s": 0.019, "Ga 4p": 0.81}}, "ground_state": {"method": "r²SCAN", "program": "our DFT code", "energy_above_hull_meV_per_atom": 52, "magnetic_order": "ferromagnetic"}, "notes_on_the_results": {"notes": ["Within 1.5 eV of the Fermi level the density of states, per eV and atom and averaged over about 0.1 eV, is highest (1.33) at +1.15 eV. Within 1.5 eV of the Fermi level it is lowest (0.48) at −1.30 eV.", "The remaining notes are on the crystal's structure and ground state.", "DFT often gives a metal weak moments that the real one lacks, so this one's may not be real."]}, "run_times": {"this_property": ["Our DFT code, r²SCAN single point with density of states, 2 runs (12 atoms, 6×6×6 k-mesh, 11×11×11 k-mesh for the density of states, spin-polarised): 2.4 to 2.7 min each on 16 vCPUs (AMD EPYC).", "Of these, the runs added for the analysis of the shells (methods run: r²SCAN) used 43 vCPU-minutes.", "Of these, the runs added for the analysis of the Fermi level (methods run: r²SCAN) used 39 vCPU-minutes.", "A calculation may also rest on runs that weren't added for it."]}}